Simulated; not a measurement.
{"formula": "CsRb2Tl3Cl6", "space_group": "C2/m", "property": "effective masses", "method": {"name": "r²SCAN+rVV10 without spin–orbit coupling or phonons, as the bare bands' conductivity masses, averaged over each edge's carriers at 300 K", "program": "The DFT code and BoltzTraP2 26.3.1", "known_error": "Without spin–orbit coupling, masses in compounds of Tl, Pb, Bi, Po or At can be far off, and in our tests on two lead chalcogenides were about four times the measured ones or more."}, "notes": ["A carrier's mass is the harmonic mean over directions.", "The distance to the next band is the least at one k-point, among the states within 0.1 eV of the edge.", "Spin–orbit coupling on its heavy atoms can change the masses markedly.", "Values are capped at 50 mₑ. A heavier mass is only rough, and the interpolation's noise can make it far too light.", "Coordinates of k are in the reciprocal axes of the conventional cell.", "The remaining notes are on the crystal's structure and ground state.", "Without spin–orbit coupling, the gap in r²SCAN+rVV10 of a halide of Tl or Pb is typically about 10% too narrow.", "With spin–orbit coupling a gap in r²SCAN+rVV10 is usually too narrow, so it needn't be nearer the real one than the gap without."], "structure": {"cell": {"a": 19.996, "b": 4.617, "c": 9.203, "beta": 102.21}, "sites": [["Cs", "2a", 0, 0, 0], ["Rb", "4i", 0.3321, 0, 0.6587], ["Tl", "2c", 0, 0, 0.5], ["Tl", "4i", 0.3339, 0, 0.1638], ["Cl", "4i", 0.1663, 0, 0.5935], ["Cl", "4i", 0.1749, 0, 0.0924], ["Cl", "4i", 0.4977, 0, 0.7331]], "relaxed_in": "r²SCAN+rVV10", "starting_structure": "a calculated one from the Alexandria database"}, "values": {"electron_mass_mₑ": 0.51, "electron_masses_by_direction_mₑ": {"at 15° from [101]": 0.46, "along b": 0.47, "at 26° from [10−1]": 0.64}, "electron_density_of_states_mass_mₑ": 0.5, "effective_density_of_conduction_states_at_300_K_per_cm3": 8.9e+18, "conduction_bottom_at": "zone-boundary point k = (1, 0, −0.5)", "distance_to_the_next_conduction_band_eV": 0.61, "hole_mass_mₑ": 2.4, "hole_masses_by_direction_mₑ": {"along b": 1.6, "along c": 1.6, "normal to the bc plane": "over 50"}, "hole_density_of_states_mass_mₑ": 3.5, "effective_density_of_valence_states_at_300_K_per_cm3": 1.7e+20, "valence_top_at": "zone-boundary point k = (0.5, 0.5, −0.5)", "distance_to_the_next_valence_band_eV": 0.16}, "ground_state": {"method": "r²SCAN+rVV10", "program": "dft", "energy_above_hull_meV_per_atom": 34, "magnetic_order": "none"}, "notes_on_the_results": {"notes": ["Holes, whose edge lies at the zone-boundary point k = (0.5, 0.5, −0.5): 1.58 mₑ along b, 1.61 along c and 410 normal to the bc plane, with a harmonic mean of 2.38. Their density-of-states mass, with all bands and valleys, is 3.51 mₑ. At the edge's own wavevector, the next band lies 0.29 eV lower. Among the states within 0.1 eV of the edge, that vertical distance falls to about 0.16 eV."]}, "run_times": {"this_property": ["r²SCAN+rVV10 single point with band energies, 5 runs (12 atoms, 25 k-points): from 5 s (bands at 48 k-points) to 40 s (bands at 320 k-points) on 16 vCPUs, summing to 1.9 min.", "BoltzTraP2, band interpolation and Boltzmann transport (12 atoms, 4 bands, 523 irreducible k-points): 4 s on 4 vCPUs (Intel Xeon).", "Together these used 31 vCPU-minutes."]}}